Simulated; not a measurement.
{"formula": "NaFeAlH6", "space_group": "P312", "property": "elastic stiffness", "method": {"name": "r²SCAN, from the stresses under strains of about 1% with the atoms relaxed, at 0 K", "program": "dft", "known_error": "In our tests of r²SCAN on semiconductors and insulators without moments, the bulk modulus was typically 6% from the measured one (167 crystals), and the shear modulus 4%, mostly too high (57)."}, "notes": ["The constants are the independent ones, in Voigt's notation, with x along a and y in the plane of a and b.", "The first three moduli are a polycrystal's, as Hill's means of Reuss's and Voigt's bounds, and they give the sound speeds and the Debye temperature. The hydrostatic bulk modulus is a single crystal's, in the limit of zero pressure. The minimum conductivity is Cahill's estimate of what vibrations alone would carry in the same solid fully disordered, at high temperature, and isn't the crystal's.", "An elastically stable crystal can still have unstable vibrations.", "The remaining notes are on the crystal's structure and ground state.", "The gap in r²SCAN is typically 20 to 30% too narrow, by our tests."], "caution": "Some of these results are doubtful; see the notes after them.", "structure": {"cell": {"a": 4.269, "c": 5.063}, "sites": [["Na", "1a", 0, 0, 0], ["Fe", "1d", "1/3", "2/3", 0.5], ["Al", "1f", "2/3", "1/3", 0.5], ["H", "6l", 0.0395, 0.3831, 0.3057]], "relaxed_in": "r²SCAN", "starting_structure": "a calculated one from the Alexandria database"}, "values": {"bulk_modulus_GPa": 51.6, "shear_modulus_GPa": 28.2, "young_modulus_GPa": 71.5, "poisson_ratio": 0.27, "elastically_stable": true, "elastic_constants_GPa": {"C11": 151, "C12": 46.9, "C13": 18.5, "C33": 57.0, "C44": 13.7, "C15": 6.0}, "density_g_per_cm3": 2.32, "hydrostatic_bulk_modulus_GPa": 44.5, "bulk_modulus_bounds_GPa": [44.5, 58.6], "shear_modulus_bounds_GPa": [22.0, 34.3], "universal_anisotropy_index": 3.1, "bulk_over_shear_modulus": 1.83, "young_moduli_along_x_y_z_GPa": [129, 129, 53.5], "linear_compressibilities_along_x_y_z_per_TPa": [3.63, 3.63, 15.2], "longitudinal_sound_speed_km_per_s": 6.19, "transverse_sound_speed_km_per_s": 3.48, "mean_sound_speed_km_per_s": 3.87, "debye_temperature_K": 557, "minimum_lattice_thermal_conductivity_W_per_m_K": 1.7}, "ground_state": {"method": "r²SCAN", "program": "dft", "energy_above_hull_meV_per_atom": 0, "magnetic_order": "none"}, "notes_on_the_results": {"notes": ["The crystal is so anisotropic that its polycrystal's shear modulus, and what follows from that, is only a rough guide."]}, "run_times": {"this_property": ["r²SCAN relaxation in a fixed cell for the elastic constants, 5 runs (9 atoms, 294 k-points): from 4 s (1 step) to 31 s (5 steps) on 4 vCPUs, summing to 1.7 min."]}}